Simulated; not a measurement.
{"formula": "Zn2Fe3CrO8", "space_group": "R-3m", "property": "phonon spectrum", "method": {"name": "harmonic phonons by finite displacements in r²SCAN+U", "program": "The DFT code for the forces and phonopy 4.13 for the interpolation, with our own scripts for the force constants and sums", "known_error": "In our tests of r²SCAN on magnetic insulators, mostly with a U, the highest optical frequency at Γ, without any longitudinal shift, was typically 1% from the measured one and at worst 35% (17 crystals), and the entropy, which lacks the spins' part, up to 22% too low (4)."}, "notes": ["The force constants are from frozen waves at 4 distinct wavevectors, on a superlattice that is at least 11 Å across.", "The LO–TO splitting is from Born charges and ε∞ found by perturbation theory with PBEsol+U, on the crystal as relaxed in PBEsol+U, with a U of 2.8 eV on Cr and 3.5 eV on Fe, so the longitudinal modes and the highest frequency are less sure than the rest.", "The sums over the modes are given whether or not the crystal survives to each temperature, and leave out anharmonicity, thermal expansion and the spins' part.", "The forces are those of its calculated ferrimagnetic order at 0 K.", "An instability between the calculated wavevectors could be missed, as could a weak one to a uniform strain.", "The Debye temperature is that of a Debye spectrum with the same mean frequency, and can lie far from the usual one, which rests on the sound waves.", "The dispersion's lines are in the reciprocal axes of the conventional cell, and run from Γ up to the wave that doubles the primitive cell. A point with * is interpolated, which is least sure for the lowest branches, and can make a real mode imaginary. At ζ = 0 the longitudinal modes have their shift for that direction.", "Wavevectors q are in the reciprocal axes of the conventional cell.", "The remaining notes are on the crystal's structure and ground state.", "In our tests on oxides, the gap in r²SCAN with a U missed measured ones by 0.5 eV on average, and was about as often too wide as too narrow.", "r²SCAN+U can choose the wrong magnetic order, or give one to a crystal that really has none."], "structure": {"cell": {"a": 5.958, "c": 14.552}, "sites": [["Zn", "6c", 0, 0, 0.3745], ["Fe", "9d", 0.5, 0, 0.5], ["Cr", "3a", 0, 0, 0], ["O", "6c", 0, 0, 0.2399], ["O", "18h", 0.1522, 0.8478, 0.0851]], "relaxed_in": "r²SCAN+U (U = 2.5 eV on Fe and 1 eV on Cr)", "starting_structure": "a calculated one from the Materials Project"}, "values": {"has_imaginary_modes": false, "highest_frequency_cm-1": 670, "optical_frequencies_at_gamma_cm-1": [124, 149, 149, 163, 163, 176, 176, 177, 180, 234, 234, 317, 317, 338, 338, 350, 350, 369, 369, 379, 389, 392, 392, 417, 417, 444, 463, 467, 467, 485, 485, 542, 548, 548, 578, 578, 584, 643, 670], "frequencies_at_zone_boundary_cm-1": {"q = (1/2, 0, 1/2)": [95, 95, 119, 123, 143, 154, 155, 176, 186, 204, 232, 242, 242, 251, 274, 303, 310, 340, 358, 363, 373, 385, 391, 396, 406, 409, 422, 430, 455, 459, 490, 494, 495, 527, 538, 546, 558, 560, 606, 612, 648, 662], "q = (0, 0, 3/2)": [95, 95, 119, 128, 128, 161, 163, 163, 186, 186, 195, 239, 259, 259, 283, 309, 309, 341, 350, 350, 361, 361, 380, 391, 407, 407, 430, 430, 459, 459, 508, 508, 514, 534, 534, 535, 560, 560, 605, 620, 644, 647], "q = (0, 1/2, 1)": [116, 119, 120, 136, 158, 164, 168, 171, 179, 215, 238, 240, 243, 267, 269, 272, 319, 340, 342, 356, 369, 385, 398, 402, 412, 425, 430, 440, 444, 448, 517, 524, 525, 536, 536, 540, 541, 543, 612, 615, 627, 632]}, "dispersion_cm-1": {"(ζ, 0, 0)": {"ζ = 0": [0, 0, 0, 124, 149, 149, 163, 163, 176, 176, 177, 180, 234, 240, 317, 338, 338, 339, 350, 350, 369, 379, 389, 392, 392, 405, 417, 444, 463, 467, 467, 482, 485, 497, 542, 548, 578, 578, 584, 628, 643, 670], "ζ = 3/4*": [83, 108, 130, 142, 147, 156, 163, 165, 174, 188, 199, 224, 251, 262, 296, 300, 310, 341, 356, 366, 369, 376, 385, 390, 404, 412, 427, 428, 450, 462, 492, 510, 512, 529, 531, 542, 562, 562, 604, 618, 634, 653], "ζ = 3/2": [116, 119, 120, 136, 158, 164, 168, 171, 179, 215, 238, 240, 243, 267, 269, 272, 319, 340, 342, 356, 369, 385, 398, 402, 412, 425, 430, 440, 444, 448, 517, 524, 525, 536, 536, 540, 541, 543, 612, 615, 627, 632]}, "(ζ, ζ, 0)": {"ζ = 0": [0, 0, 0, 124, 149, 149, 163, 163, 176, 176, 177, 180, 234, 240, 317, 338, 338, 339, 350, 350, 369, 379, 389, 392, 392, 405, 417, 444, 463, 467, 467, 482, 485, 497, 542, 548, 578, 578, 584, 628, 643, 670], "ζ = 1/3*": [114, 119, 132, 135, 149, 156, 164, 179, 188, 202, 218, 230, 254, 271, 273, 286, 316, 337, 345, 371, 371, 378, 393, 401, 412, 428, 430, 434, 444, 448, 500, 513, 514, 527, 535, 539, 550, 561, 603, 626, 628, 644], "ζ = 1/2": [116, 119, 120, 136, 158, 164, 168, 171, 179, 215, 238, 240, 243, 267, 269, 272, 319, 340, 342, 356, 369, 385, 398, 402, 412, 425, 430, 440, 444, 448, 517, 524, 525, 536, 536, 540, 541, 543, 612, 615, 627, 632]}, "(0, 0, ζ)": {"ζ = 0": [0, 0, 0, 124, 149, 149, 163, 163, 176, 176, 180, 184, 234, 234, 317, 317, 338, 340, 350, 350, 369, 369, 379, 392, 392, 416, 417, 417, 463, 467, 467, 485, 485, 520, 548, 548, 578, 578, 584, 612, 645, 670], "ζ = 3/4*": [54, 54, 122, 123, 151, 151, 165, 165, 173, 173, 176, 205, 246, 246, 313, 313, 322, 340, 349, 349, 367, 367, 380, 400, 400, 404, 423, 423, 460, 460, 486, 496, 496, 525, 541, 541, 571, 571, 596, 623, 634, 664], "ζ = 3/2": [95, 95, 119, 128, 128, 161, 163, 163, 186, 186, 195, 239, 259, 259, 283, 309, 309, 341, 350, 350, 361, 361, 380, 391, 407, 407, 430, 430, 459, 459, 508, 508, 514, 534, 534, 535, 560, 560, 605, 620, 644, 647]}}, "density_of_states": {"bin_width_cm-1": 40, "percent_of_modes": [0, 1, 3, 10, 10, 5, 6, 5, 6, 11, 10, 5, 7, 10, 3, 6, 2]}, "mean_frequency_cm-1": 363, "mean_frequency_by_element_cm-1": {"Zn": 186, "Fe": 250, "Cr": 308, "O": 456}, "debye_temperature_of_the_mean_frequency_K": 695, "widest_gap_cm-1": 0, "zero_point_energy_meV_per_atom": 67.4, "vibrational_free_energy_meV_per_atom": {"50 K": 67, "100 K": 66, "200 K": 59, "298 K": 45, "600 K": -36, "1000 K": -198}, "vibrational_entropy_J_per_K_mol_atoms": {"50 K": 0.7, "100 K": 3.4, "200 K": 10.7, "298 K": 17.5, "600 K": 32.5, "1000 K": 44.7}, "isochoric_heat_capacity_J_per_K_mol_atoms": {"50 K": 1.9, "100 K": 6.6, "200 K": 14.7, "298 K": 19.0, "600 K": 23.2, "1000 K": 24.3}, "isochoric_specific_heat_at_298_K_J_per_g_K": 0.557, "mean_on_site_force_constant_N_per_m": {"Zn": 161, "Fe": 251, "Cr": 343, "O": 210}, "rms_displacement_along_one_axis_at_298_K_Å": {"Zn": 0.073, "Fe": 0.067, "Cr": 0.059, "O": 0.07}, "rms_displacement_along_one_axis_at_0_K_Å": {"Zn": 0.04, "Fe": 0.039, "Cr": 0.036, "O": 0.052}, "rms_displacement_by_axis_at_298_K_Å": {"Zn": {"c": 0.071, "perpendicular to c": 0.074}, "Fe": {"c": 0.07, "perpendicular to c": 0.066}, "Cr": {"c": 0.055, "perpendicular to c": 0.061}, "O": {"c": 0.068, "perpendicular to c": 0.07}}}, "ground_state": {"method": "r²SCAN+U", "program": "dft", "energy_above_hull_meV_per_atom": 0, "magnetic_order": "ferrimagnetic"}, "notes_on_the_results": {"notes": ["The optical frequencies at Γ are without the shift of the longitudinal modes, which takes none above the highest.", "The zone's boundary is listed only where a wave doubles the cell. The softest mode there has 45% of its kinetic energy on Fe, 24% on Zn and 21% on O, and moves the atoms mostly perpendicular to c. Fe moves furthest.", "The spectrum has no gap wider than 6 cm⁻¹."]}, "run_times": {"this_property": ["r²SCAN+U single point (14 atoms, 6×6×6 k-mesh, spin-polarised): 27 s on 4 vCPUs (AMD EPYC).", "r²SCAN+U single point, 47 runs (spin-polarised): from 17 s (14 atoms, 6×6×6 k-mesh) to 99 s (28 atoms, 108 k-points) on 16 vCPUs, summing to 41 min.", "PBEsol+U single point (14 atoms, 4×4×4 k-mesh, spin-polarised): 17 s on 4 vCPUs (Intel Xeon Platinum 8124M).", "PBEsol+U single point (14 atoms, 7×7×7 k-mesh, spin-polarised): 7 s on 16 vCPUs (AMD EPYC).", "PBEsol+U relaxation (14 atoms, 4×4×4 k-mesh, spin-polarised, 5 steps): 14 s on 4 vCPUs (Intel Xeon 6975P-C).", "PBEsol+U single point with band energies, 2 runs (14 atoms, 7×7×7 k-mesh, spin-polarised): 29 s (bands at 31 k-points) and 43 s (bands at 62 k-points) on 4 vCPUs (Intel Xeon).", "PBEsol+U DFPT permittivity and Born charges with their ground state (14 atoms, 5×5×5 k-mesh, further k-points of its own for the field's response, spin-polarised): 21 s on 16 vCPUs (AMD EPYC).", "phonopy, phonon spectrum and thermal properties from given force constants (14 atoms): 3 s on 4 vCPUs (AMD EPYC).", "phonopy, phonon density of states from given force constants (14 atoms): 2 s on 4 vCPUs (AMD EPYC).", "phonopy, phonon dispersion from given force constants (14 atoms): 1 s on 4 vCPUs (AMD EPYC).", "Together these used 11 vCPU-hours."]}}